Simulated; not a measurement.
{"formula": "Ag2HgSiTe2Se2", "space_group": "C2", "property": "surface energy and band edges", "of": {"face": "(1 1 0)", "terminations": ["half a plane of Hg, with Te at 0.47 Å beneath it as cut", "half a plane of Hg, with Se at 1.22 Å beneath it as cut"]}, "method": {"name": "r²SCAN+rVV10 on a slab, with HSE06 for the band edges that are marked so", "program": "dft", "known_error": "We haven't tested such a face's values against measurement."}, "notes": ["The cut leaves half of one plane on each side, and a face that ends in a whole plane can have very different values.", "The cut breaks 2.5 Ag–Se (2.59 Å), 2.5 Ag–Te (2.84 Å), 2.5 Hg–Se (2.84 Å) and 2.5 Hg–Te (2.78 Å) bonds per nm², for the two new faces together.", "The slab's two sides differ, so its energy and stress are their means, and any pair of numbers is in the order of the terminations.", "The slab is bare and stoichiometric. A learned potential (PET-OMat) chose its cut and starting positions, from which r²SCAN+rVV10 relaxed it, with its middle held. A reconstruction may have been missed.", "The remaining notes are on the crystal's structure and ground state.", "r²SCAN+rVV10 puts Cu's and Ag's filled d levels too high, so such a compound's gap is typically 0.6 to 1.1 eV too narrow, and can close.", "With spin–orbit coupling a gap in r²SCAN+rVV10 is usually too narrow, so it needn't be nearer the real one than the gap without."], "caution": "Some of these results are doubtful; see the notes after them.", "structure": {"cell": {"a": 13.377, "b": 6.056, "c": 6.024, "beta": 115.11}, "sites": [["Ag", "4c", 0.2454, 0, 0.292], ["Hg", "2a", 0, 0.609, 0], ["Si", "2b", 0, 0.0854, 0.5], ["Te", "4c", 0.1346, 0.8299, 0.8264], ["Se", "4c", 0.1062, 0.2772, 0.3553]], "relaxed_in": "r²SCAN+rVV10", "starting_structure": "a calculated one from the Open Quantum Materials Database", "slab": {"atoms": 64, "thickness_A": 21.7, "surface_cell": {"a": 7.34, "b": 11.43, "gamma": 103.6}}}, "values": {"mean_surface_energy_J_per_m2": 0.38, "ionisation_energy_eV": null, "electron_affinity_eV": null, "mean_tensile_surface_stress_averaged_over_directions_N_per_m": -0.1, "outer_atoms_move_out_from_slab_middle_A": [{"Hg": -0.9}, {"Hg": -1.63}]}, "ground_state": {"method": "r²SCAN+rVV10", "program": "dft", "energy_above_hull_meV_per_atom": 67, "magnetic_order": "none"}, "notes_on_the_results": {"notes": ["Once relaxed, the slab seems to have an electric field inside, which tilts its levels from one face to the other. So its levels are unreliable, and aren't given as values.", "Relaxing moves Hg atoms by up to 1.8 Å, so the values are of a face that has rearranged, and may no longer end as it was cut.", "The values leave out spin–orbit coupling, which takes the crystal's gap from 0.58 to 0.46 eV, and can move both band edges."]}, "run_times": {"this_property": ["The learned potential PET-OMat, first guess at the structure, which DFT may not use (8 atoms): 9 s on 4 vCPUs (AMD EPYC).", "The learned potential PET-OMat, screening and relaxations of candidate slabs, 3 runs (at most 128 atoms): from 78 s (1 face) to 6.8 min (15 faces) on 16 vCPUs (AMD EPYC), summing to 11 min.", "r²SCAN+rVV10 relaxation in a fixed cell, 9 runs (cell with vacuum): from 46 s (24 atoms, 16 k-points, 7 steps) to 2.5 min (64 atoms, 6 k-points, 9 steps) on 16 vCPUs (AMD EPYC), summing to 13 min.", "r²SCAN+rVV10 single point, 23 runs: from 21 s (24 atoms, 25 k-points, cell with vacuum) to 5.6 min (64 atoms, 40 k-points, cell with vacuum) on 16 vCPUs (AMD EPYC), summing to 34 min.", "r²SCAN+rVV10 single point, 3 runs: from 31 s (24 atoms, 9 k-points, cell with vacuum) to 41 s (8 atoms, 150 k-points) on 4 vCPUs (AMD EPYC), summing to 1.7 min.", "r²SCAN+rVV10 single point with band energies, 4 runs (cell with vacuum): from 51 s (32 atoms, 25 k-points, bands at 16 k-points) to 3.4 min (64 atoms, 12 k-points, bands at 17 k-points) on 16 vCPUs (AMD EPYC), summing to 8.5 min.", "r²SCAN+rVV10 single point with band energies, 2 runs (8 atoms, bands at 1 k-point): 19 s (75 k-points) and 22 s (100 k-points) on 4 vCPUs (AMD EPYC).", "HSE06 single point with band energies (8 atoms, 75 k-points, bands at 3 k-points): 33 s on 16 vCPUs (AMD EPYC).", "HSE06 single point (8 atoms, 75 k-points): 64 s on 16 vCPUs (AMD EPYC).", "HSE06 single point, 4 runs (cell with vacuum): from 68 s (24 atoms, 9 k-points) to 7.0 min (48 atoms, 6 k-points) on 16 vCPUs (AMD EPYC), summing to 17 min.", "Together these used 23 vCPU-hours.", "These runs were for 6 cuts of its faces together."]}}